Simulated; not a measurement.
{"formula": "Li6Ce4F19", "space_group": "I23", "property": "electric field gradients and quadrupole couplings", "method": {"name": "r²SCAN+U (U = 1 eV on Ce)", "program": "dft", "known_error": "In our tests on 74 crystals, none a known magnet or with a U, 83 quadrupole couplings lay typically 10% from the measured ones, but small ones can be far off, and in four salts with nearly degenerate d orbitals Fe's Mössbauer splittings were mostly 1.6 to 3 times too large."}, "notes": ["The gradients are for atoms at rest. Vzz is the tensor's principal value of largest size. A coupling is the size of eQVzz/h, for the isotope's tabulated quadrupole moment Q (Stone, IAEA, INDC(NDS)-0833, 2021). A site's number counts its element's sites in the structure's order.", "Spin–orbit coupling is left out, which can move the gradients at and beside Ce. In our tests it moved some heavy elements' by next to nothing, and Bi's in Bi₂Se₃ by over half.", "The remaining notes are on the crystal's structure and ground state.", "r²SCAN+U can choose the wrong magnetic order, or give one to a crystal that really has none."], "caution": "Some of these results are doubtful; see the notes after them.", "values": {"sites": {"Li": {"Vzz_1e21_V_per_m2": 0.12, "asymmetry": 0.86, "Vzz_axis": "along ⟨100⟩", "isotope": "7Li", "quadrupole_coupling_size_MHz": 0.119, "highest_NQR_line_MHz": 0.067}, "Ce": {"Vzz_1e21_V_per_m2": null}, "F1": {"Vzz_1e21_V_per_m2": 0.06, "asymmetry": 0.9}, "F2": {"Vzz_1e21_V_per_m2": -4.93, "asymmetry": 0.15}, "F3": {"Vzz_1e21_V_per_m2": 4.1, "asymmetry": 0.34}}}, "structure": {"cell": {"a": 8.63}, "sites": [["Li", "12e", 0.1632, 0.5, 0], ["Ce", "8c", 0.1719, 0.1719, 0.1719], ["F", "2a", 0, 0, 0], ["F", "12d", 0.3145, 0, 0], ["F", "24f", 0.0563, 0.2895, 0.6879]], "relaxed_in": "r²SCAN+U (U = 1 eV on Ce)", "starting_structure": "a calculated one from the Alexandria database"}, "ground_state": {"method": "r²SCAN+U", "program": "dft", "energy_above_hull_meV_per_atom": 3, "magnetic_order": "ferromagnetic", "kind_of_order_is_decided_in_this_method": false}, "notes_on_the_results": {"notes": ["In 10²¹ V/m², Vzz comes out as +5.26 (asymmetry 0.13) at Ce. That isn't given as a value, since the f shell may be partly filled, and this calculation can't be relied on for which of its orbitals are filled.", "At F1, F2 and F3, a coarser mesh of k-points may change the gradient by up to a quarter, or by 0.04 × 10²¹ V/m² where it is small.", "The gradients are those of the magnetic state, whose order, uneven filling of the orbitals or slight distortion can give a site a gradient or an asymmetry that the structure's symmetry forbids. Where it makes a site's atoms differ, the largest is given. Vzz runs from +0.118 to +0.123 at Li and from +4.89 to +5.26 at Ce. An NQR line leaves out the hyperfine field of that order, which would split it.", "Where the asymmetry is near 1, Vzz's sign and axis say little.", "The remaining notes are on the crystal's structure and ground state.", "The magnetic order is undecided, since the lowest states are too close to rank with confidence.", "An order of the f orbitals shifts atoms by up to 0.02 Å, which is averaged out in the structure that is given.", "The electrons with a U may settle in several states, and this is the lowest that a search found in this cell.", "The ground state's Fermi level lies less than 0.1 eV above a gap of about 3.1 eV, with 3 electrons between them for every 29 atoms, and less than 0.1 eV below a gap of about 1.5 eV, with 1 hole between them for every 29 atoms. A functional without exact exchange, or a high symmetry, can spread out a carrier that the real crystal traps.", "The crystal comes out as a metal with its U, which suits insulators: a U favours moments, and an order of charges or orbitals that would open a gap can be missed."]}, "run_times": {"this_property": ["r²SCAN+U single point with electric field gradients, with its SCF unconverged, 2 runs (29 atoms, spin-polarised): 22 min (180 k-points) and 37 min (7×7×7 k-mesh) on 16 vCPUs (Intel Xeon).", "r²SCAN+U single point with electric field gradients, 2 runs (29 atoms, spin-polarised): 9.1 min (180 k-points) and 19 min (7×7×7 k-mesh) on 16 vCPUs (Intel Xeon).", "Together these used 23 vCPU-hours."]}}